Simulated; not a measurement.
{"formula": "Nb2MnGa3", "space_group": "R-3m", "property": "orbital make-up of the electronic states", "method": {"name": "r²SCAN, with Löwdin's projections of the states", "program": "our DFT code", "known_error": "In our tests on 61 crystals, our DFT code and VASP agreed within 0.05 eV on a centre and 1 point on a share nine times in ten, but another choice of orbitals often changes a share by 10 to 60% of itself, and typically moves a centre by 0.1 eV, or by 0.3 for an early metal's d and 0.7 for a metal's p."}, "notes": ["Our DFT code projects the states on free atoms' orbitals, made orthogonal by Löwdin's method, and our own script averages over energy, so counts and shares are approximate.", "A shell's centre is the mean energy of the middle 80% of its filled states, over all its element's atoms, and its marks are the means around their 10% and 90% points. Its count includes its share of the bonds, so a formally empty shell has one too.", "Energies are from the Fermi level, and states are counted down to −12 eV, or −17 for Nb 4d, Ga 4s and Ga 4p. A shell may have gaps between its marks, so its centre is a mean and needn't be a level. Weight in a distant band can pull a mark far out, and the centre too.", "Densities of states are of both spins, and are converged to about 5%, except beside narrow peaks and in dips. Those at the Fermi level are averaged over about 0.1 eV, so beside a steep edge they take in its tail.", "The rest of the states lies in shells that aren't named, such as most elements' outer s, or in no orbital, as between the atoms. Most metals' empty p shells aren't projected on, so their neighbours' counts and shares take in part of that weight.", "The remaining notes are on the crystal's structure and ground state.", "r²SCAN can give a metal moments that are too large, or that the real one lacks, and can choose the wrong order."], "structure": {"cell": {"a": 5.094, "c": 12.193}, "sites": [["Nb", "6c", 0, 0, 0.3754], ["Mn", "3a", 0, 0, 0], ["Ga", "9d", 0.5, 0, 0.5]], "relaxed_in": "r²SCAN", "starting_structure": "a calculated one from the Alexandria database"}, "values": {"filled_shells": {"Nb 4d": {"electrons_per_atom": 4.3, "centre_eV": -2.02, "lower_mark_eV": -5.2, "upper_mark_eV": -0.5}, "Mn 3d": {"electrons_per_atom": 5.7, "centre_eV": -2.61, "lower_mark_eV": -4.3, "upper_mark_eV": -0.7}, "Ga 4s": {"electrons_per_atom": 0.9, "centre_eV": -7.68, "lower_mark_eV": -10.7, "upper_mark_eV": -3.2}, "Ga 4p": {"electrons_per_atom": 2.4, "centre_eV": -4.08, "lower_mark_eV": -8.8, "upper_mark_eV": -1.3}}, "states_at_the_fermi_level_per_eV_per_atom": 0.4, "mean_states_per_eV_per_atom_in_ranges_from_the_fermi_level": {"−1.5 to 0 eV": 0.68, "−0.3 to 0 eV": 0.46, "0 to 0.3 eV": 0.41, "0 to 1.5 eV": 0.54}, "shares_at_the_fermi_level_percent": {"Nb 4d": 54, "Mn 3d": 28, "Ga 4p": 11, "Ga 4s": 1, "the rest": 5}, "states_at_the_fermi_level_per_eV_per_atom_of_its_element": {"Nb 4d": 0.64, "Mn 3d": 0.68, "Ga 4s": 0.012, "Ga 4p": 0.087}}, "ground_state": {"method": "r²SCAN", "program": "our DFT code", "energy_above_hull_meV_per_atom": 13, "magnetic_order": "antiferromagnetic"}, "notes_on_the_results": {"notes": ["Within 1.5 eV of the Fermi level the density of states, per eV and atom and averaged over about 0.1 eV, is highest (1.05) at −1.25 eV. Within 1.5 eV of the Fermi level it is lowest (0.35) at +0.10 eV."]}, "run_times": {"this_property": ["Our DFT code, r²SCAN single point with density of states (24 atoms, 192 k-points, 900-point k-mesh for the density of states, spin-polarised): 17 min on 16 vCPUs (AMD EPYC)."]}}